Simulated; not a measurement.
{"formula": "Mn6Fe7", "space_group": "R-3m", "property": "relaxed structure and formation energy", "method": {"name": "r²SCAN", "program": "dft", "known_error": "On magnetic metals in our tests, it missed measured formation enthalpies by 0.08 eV per atom and volumes by 2% on average. Its competing phases and elements may have used any of our builds. Put on one zero, their energies agreed within 0.13 meV per atom in nine of ten, but about one magnetic run in fifty ended in another state."}, "notes": ["A learned potential took the relaxation's first steps, and DFT finished it. No distortion of lower symmetry was looked for, except any that an order of spins or orbitals brings, so the crystal may be unstable against one.", "The hull is built from a list of measured and predicted phases of these elements, in the same method. Most of those were relaxed by a learned potential and then loosely by DFT, which in a few left the potential's cell as it was.", "In our tests the cohesive energies of 22 transition metals missed by 0.4 eV per atom on average, and a compound carries its elements' errors in proportion.", "The states at the Fermi level are averaged over about 0.1 eV.", "A label such as Mn1 counts that element's sites, in the structure's order.", "The formation energy is relative to antiferromagnetic δ-Mn (lower in r²SCAN than its usual form) and ferromagnetic bcc Fe.", "Our list of phases has no other structure of this formula, so none was compared.", "r²SCAN puts the magnetic metals Cr, Fe and Co too low in energy beside many of their compounds, so one that has been made can seem unstable, most of all where that element is among its competing phases. In our tests, the formation energies of CoSb, Co₂P, Zr₂Co, HfCo₂, FeGe, FeSi and Cr₃Si lay about 0.1 to 0.2 eV per atom above measured ones, but those of Pt's alloys with Cr or Fe (CrPt₃, FePt, FePt₃ and Fe₃Pt) lay about as far below.", "r²SCAN can give a metal moments that are too large, or that the real one lacks, and can choose the wrong order.", "r²SCAN's large moments on Mn made several metals' volumes over 5% too large in our tests."], "values": {"formation_energy_eV_per_atom": 0.035, "energy_above_hull_meV_per_atom": 35, "cohesive_energy_eV_per_atom": 3.97, "band_gap_eV": 0.0, "states_at_fermi_level_per_eV_per_atom": 0.52, "unenhanced_sommerfeld_coefficient_mJ_per_K2_per_mol_of_atoms": 1.22, "density_g_per_cm3": 7.17, "volume_Å3_per_atom": 12.84, "magnetic_order": "antiferromagnetic", "kind_of_order_is_decided_in_this_method": true, "net_moment_μB_per_formula_unit": 0.0, "dimensions_of_bonding": 3, "is_polar": false, "nearest_neighbours_Å": {"Fe–Fe": 2.34, "Mn–Mn": 2.4, "Mn–Fe": 2.62}, "neighbours": {"Mn1": "6 Fe (3 at 2.67 and 3 at 2.73 Å) and 9 Mn (3 at 2.74, 3 at 2.97 and 3 at 3.00 Å)", "Mn2": "4 Mn (1 at 2.68 and 3 at 2.86 Å) and 12 Fe (3 at 2.74, 3 at 2.77 and 6 at 2.83 Å)", "Mn3": "8 Mn at 2.40 to 3.00 Å and 6 Fe at 2.62 Å", "Fe1": "6 Fe at 2.41 Å and 6 Mn at 2.77 Å [icosahedron]", "Fe2": "5 Fe (2 at 2.34, 2 at 2.40 and 1 at 2.41 Å) and 7 Mn at 2.62 to 2.83 Å [icosahedron]"}, "lowest_mixture_of_other_formulas": [{"formula": "Fe", "share_of_atoms": 0.538}, {"formula": "Mn", "share_of_atoms": 0.462}], "energy_above_that_mixture_meV_per_atom": 35}, "structure": {"cell": {"a": 4.737, "c": 25.777}, "sites": [["Mn", "6c", 0, 0, 0.1651], ["Mn", "6c", 0, 0, 0.3494], ["Mn", "6c", 0, 0, 0.4534], ["Fe", "3a", 0, 0, 0], ["Fe", "18h", 0.1646, 0.8354, 0.743]], "relaxed_in": "r²SCAN", "before_relaxation": {"source": "a calculated one from the Alexandria database", "space_group": "R-3m", "cell": {"a": 4.63, "c": 24.73}, "sites": [["Mn", "6c", 0, 0, 0.1655], ["Mn", "6c", 0, 0, 0.3505], ["Mn", "6c", 0, 0, 0.4546], ["Fe", "3a", 0, 0, 0], ["Fe", "18h", 0.1649, 0.8351, 0.7467]]}}, "run_times": {"relaxation_and_ground_state": ["The learned potential PET-OMat, first guess at the structure, which DFT may not use (13 atoms): 7 s on 4 vCPUs (Intel Xeon).", "r²SCAN single point, 2 runs (13 atoms, spin-polarised): 50 s (64 k-points) and 68 s (256 k-points, light settings) on 4 vCPUs.", "r²SCAN single point, 3 runs (13 atoms, 256 k-points, spin-polarised, light settings): 2.9 to 5.7 min each on 16 vCPUs (AMD EPYC), summing to 12 min.", "r²SCAN single point (13 atoms, 256 k-points, spin-polarised, light settings): 2.8 min on 32 vCPUs (AMD EPYC).", "r²SCAN relaxation, with its SCF unconverged (13 atoms, 256 k-points, spin-polarised): 4.5 min on 4 vCPUs (Intel Xeon 6975P-C).", "r²SCAN relaxation (13 atoms, 256 k-points, spin-polarised, 10 steps): 10 min on 16 vCPUs (AMD EPYC).", "r²SCAN relaxation, 3 runs (spin-polarised): from 17 s (13 atoms, 256 k-points, 2 steps) to 81 s (26 atoms, 128 k-points, 7 steps) on 4 vCPUs, summing to 2.1 min.", "r²SCAN single point, 44 runs (spin-polarised): from 12 s to 1.8 min (both of those: 13 atoms, 256 k-points, light settings) on 4 vCPUs, summing to 22 min.", "r²SCAN single point, 22 runs (spin-polarised, light settings): from 8 s (26 atoms, 128 k-points) to 55 s (13 atoms, 256 k-points) on 16 vCPUs, summing to 7.5 min.", "r²SCAN single point, 2 runs (13 atoms, 256 k-points, spin-polarised, light settings): 5 to 6 s each on one H100 GPU.", "r²SCAN single point, with its SCF unconverged (13 atoms, 256 k-points, spin-polarised, light settings): 3.9 min on 16 vCPUs (AMD EPYC).", "r²SCAN single point, with its SCF unconverged (13 atoms, 256 k-points, spin-polarised, light settings): 15 min on 4 vCPUs (Intel Xeon 6975P-C).", "r²SCAN single point with band energies (26 atoms, 289 k-points, bands at 88 k-points, spin-polarised): 2.9 min on 4 vCPUs (Intel Xeon Platinum 8488C).", "Together these used 13 vCPU-hours and 10 s of an H100."]}}